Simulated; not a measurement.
{"formula": "BaAgP3O9", "space_group": "P2_12_12_1", "property": "vacancy", "of": {"defect": "Ba vacancy", "charge": 0}, "method": {"name": "r²SCAN supercell, relaxed in a fixed cell", "program": "dft", "known_error": "In 25 pure metals the vacancy's energy was 0.3 eV from the measured one on average and up to 1.1 eV off, and five vacancies other than O's in compounds with a gap were 0.2 to 1.1 eV too low; no alloy or metallic compound was checked, and of magnetic compounds only two oxides, whose O vacancies were 0.3 and 0.9 eV too high."}, "notes": ["It is in a supercell of 112 atoms that repeats every 11.8 Å.", "In the compound the chemical potential of Ba is at most its element's, and wherever it is lower, the vacancy costs less by as much.", "Only the neutral defect was calculated, though in a crystal with a gap a charged one may cost less.", "The remaining notes are on the crystal's structure and ground state.", "r²SCAN puts Cu's and Ag's filled d levels too high, so such a compound's gap is typically 0.8 to 1.5 eV too narrow, and can close."], "caution": "Some of these results are doubtful; see the notes after them.", "structure": {"cell": {"a": 5.91, "b": 11.113, "c": 12.358}, "sites": [["Ag", "4a", 0.1029, 0.0166, 0.3665], ["Ba", "4a", 0.0958, 0.3904, 0.4187], ["P", "4a", 0.0896, 0.2956, 0.6854], ["P", "4a", 0.1055, 0.6537, 0.6432], ["P", "4a", 0.1113, 0.9138, 0.6317], ["O", "4a", -0.0075, 0.0627, 0.9308], ["O", "4a", 0.0139, 1.001, 0.5526], ["O", "4a", 0.0837, 0.1797, 0.763], ["O", "4a", 0.0766, 0.4021, 0.7732], ["O", "4a", 0.1062, 0.7815, 0.5806], ["O", "4a", 0.1154, 0.7979, 0.886], ["O", "4a", 0.1633, 0.0587, 0.1796], ["O", "4a", 0.1733, 0.3673, 0.1978], ["O", "4a", 0.1886, 0.6994, 0.1287]], "relaxed_in": "r²SCAN", "starting_structure": "a measured one from the Crystallography Open Database"}, "values": {"formation_energy_with_its_atom_put_in_its_element_eV": 9.63, "the_same_with_no_atom_moved_eV": 10.49, "element_as": "bcc Ba (space group Im-3m)", "change_of_net_moment_muB": null}, "ground_state": {"method": "r²SCAN", "program": "dft", "energy_above_hull_meV_per_atom": 0, "magnetic_order": "none"}, "notes_on_the_results": {"notes": ["In the unrelaxed cell, electrons or holes crowd the bands, for which our own rough estimate has taken 0.96 eV off. Without such corrections, relaxing gains 1.20 eV.", "Relaxing moves the nearest atoms: 8 O by between 0.02 Å inwards and 0.36 Å outwards. The distances that shorten by 0.4 Å or more, to under 3.6 Å, are 1 Ba–O from 3.66 to 3.22 Å and 1 O–O from 3.93 to 3.53 Å.", "It has no moment. A state with 2.0 μB lies 0.21 eV lower in this cell. It was set aside, since it lies higher once each has its estimated correction for band filling. That estimate is rough for such a vacancy, so its moment is unsure. The crystal's gap in r²SCAN is 3.73 eV, and the vacancy leaves 2.0 holes in the valence band or near it. Electrons or holes crowd the band of so small a cell, and an estimate of that, 0.63 eV, has been taken off the energy. Even so, the vacancy's energy can lie 0.5 eV from a lone one's.", "Many real oxides, nitrides and halides trap a hole on one or two anions beside a cation's vacancy, and a functional without exact exchange tends to spread it. So such a vacancy's empty levels may lie much deeper in the gap, and nothing here shows that it is a shallow acceptor.", "A learned potential (PET-OMat) gave DFT its first guess, and found no other low minimum by pushing the atoms around this vacancy. From the undistorted crystal, DFT reached the same energy. Four further starting structures for DFT had a new bond between two of the vacancy's anions. Those gave no clearly lower form."]}, "run_times": {"this_property": ["The learned potential PET-OMat, relaxations of a supercell with a vacancy (111 atoms, 1 defect position): 3.2 min on 16 vCPUs (Intel Xeon).", "r²SCAN relaxation in a fixed cell, 13 runs (6 k-points): from 66 s (112 atoms, 7 steps) to 2.9 min (111 atoms, spin-polarised, 7 steps) on 16 vCPUs, summing to 24 min.", "r²SCAN single point, 15 runs: from 33 s (56 atoms, 54 k-points) to 2.2 min (111 atoms, 3×3×3 k-mesh) on 16 vCPUs, summing to 17 min.", "r²SCAN single point (56 atoms, 12 k-points): 37 s on 4 vCPUs (Intel Xeon).", "Together these used 12 vCPU-hours.", "Its runs, timed or not, include those on the perfect crystal, but not any shared ones behind its element's energy."]}}